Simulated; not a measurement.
{"material": "amorphous SiO₂/largely crystalline HfO₂ with an oxide layer of 75% Ge and 25% Gd", "family": "dipole layers between amorphous silica and largely crystalline hafnia", "design": {"dopant": "Gd", "codopant": "Ge", "share": 75}, "added_cations_1e14_per_cm2": {"Gd": 1.81, "Ge": 5.44}, "method": "Learned potentials made this structure. NEP89 quenched the two films, and PET-MAD relaxed them, and then, with every mass set to 25 u, melted the middle of the stack at 5000 K, held it at 3200 K for 4.5 ps, cooled it to 1400 K in 9 ps and then to 100 K, and relaxed it. r²SCAN in VASP at 420 eV (PAW, Γ point, dipole correction) then relaxed it for up to 12 steps, towards 0.12 eV/Å. Atoms tagged 0 stayed where the potentials put them, and those tagged 2 moved as one body. A threshold shift is the vacuum step of a blank, which is the same stack with a layer of HfO₂, less this stack's. The learned potential is poor for open 4f shells, so it melted Y in place of Gd, and only the DFT relaxation tells the two apart. There Gd is trivalent, with its 4f electrons held in the core, so their levels are left out of the gap. Our DFT code has no PAW file of Eu, Gd or Yb with 4f in the core, so VASP calculated these cells. The undoped ones are our DFT code's.", "check_against_measurements": "This method missed its check: for six elements, differences between mean shifts were 0.32 V off, where 0.25 was allowed and predicting no change gives 0.44. That supports a large change's direction, and not its size. The other quantities are unchecked. Measured with Gd alone, in other stacks: about −0.35 V from a cap of unknown dose, though +0.11 V without the gate's silicon overlayer (Caraveo-Frescas et al., Applied Physics Letters, 2012). No measured shift was compared for Ge.", "limits": "There is no silicon channel, gate metal or fixed charge, and the layer was put at the interface by hand. The potentials have no explicit long-range electrostatics. PET-MAD's energies favour large dipoles more than r²SCAN's do, so it probably exaggerates differences between layers. The slab's free faces can set its gap. The melt's height is fixed by an assumed volume for each oxide, which the added thickness mostly repeats.", "note": "This is one small glass. Its step scatters from glass to glass by 0.6 to 1.2 V, depending on the layer, so only the mean of many is a prediction. A state's shares are of its weight inside VASP's PAW spheres, and another division would give other shares.", "zero_of_the_shifts": "The blank only adds HfO₂ to HfO₂, which should shift nothing, yet its vacuum step lies 0.26 ± 0.05 V from that of the stack with no layer, for an unknown cause. So the zero of these shifts is unsure by about that much, and those from the blank were mostly more negative than the measured ones. This layer's mean shift is negative from the blank and positive from the stack with no layer, so the calculation doesn't show which way it moves a threshold.", "threshold_shift_of_all_cells_V": {"mean": -0.176, "standard_error": 0.08, "cells": 125, "mean_from_the_stack_with_no_layer": 0.092}, "r2SCAN": {"vacuum_step_hafnia_less_silica_eV": -2.653, "slab_gap_eV": 2.726, "highest_filled_state_shares": {"O": 0.97, "Si": 0.01, "Hf": 0.0, "Ge": 0.0, "Gd": 0.03}, "lowest_empty_state_shares": {"O": 0.34, "Si": 0.01, "Hf": 0.37, "Ge": 0.28, "Gd": 0.01}, "threshold_shift_V": 1.045, "largest_force_left_eV_per_angstrom": 0.129, "dopants": {"Gd": {"effective_coordination_number": 4.33, "oxygen_bond_angstrom": 2.208, "share_of_its_oxygens_on_Si": 0.56, "share_of_its_oxygens_on_Hf": 0.22}, "Ge": {"effective_coordination_number": 4.11, "oxygen_bond_angstrom": 1.789, "share_of_its_oxygens_on_Si": 0.1, "share_of_its_oxygens_on_Hf": 0.6}}, "Si_O_Si_bridges": 45, "oxygens_on_one_Si": 6, "O_O_bonds": 0}, "structure_from_the_learned_potentials": {"cell_angstrom": [10.5, 10.5, 29.0], "elements": "O O O Si O Si O Si O O O Si Si O Si O Si O O Si O O O Si Si O O O Si Si O Si O Si O Si O Si O Si O O Si O Si O O O O Si O O O O O O O O O O Si O Si O Si O O O O O Si O Hf Hf O Hf O O O O O O Hf O Hf Hf O Hf O Hf O O O O O Hf Hf Hf O O Hf O Hf O O O O Hf Hf O O O Hf O O O Hf O O Hf O O O Hf O O O O O O Hf O Hf O O O Hf O O Hf O O Hf O Ge O O O Ge Ge Ge O O Ge O O O O O Gd O O O Gd Ge O O", "tags": "11101001101000111110100100000011100101010110010010110101001111001000111022211212212212111122111211121212112121212212112221222121211121221212122111111111111111111111111", "positions_angstrom": [[2.527, 5.886, 9.993], [3.386, 9.785, 12.163], [4.37, 0.223, 9.739], [3.048, 6.274, 8.481], [5.628, 5.729, 9.64], [3.704, 4.766, 6.016], [3.866, 1.414, 7.527], [4.373, 0.29, 11.366], [10.37, 9.099, 12.397], [5.513, 8.206, 5.402], [3.456, 4.28, 12.341], [8.765, 9.824, 6.334], [5.03, 0.634, 8.343], [2.208, 0.648, 5.578], [0.34, 8.868, 10.863], [5.883, 10.3, 11.754], [5.633, 7.204, 9.05], [7.777, 8.623, 12.356], [8.478, 1.657, 9.902], [8.962, 6.721, 6.525], [2.605, 7.27, 12.324], [8.94, 5.704, 7.805], [10.147, 10.12, 5.49], [1.695, 6.326, 11.333], [7.987, 1.631, 8.321], [7.657, 6.452, 5.555], [0.04, 3.918, 8.962], [5.44, 9.821, 7.452], [5.764, 9.775, 5.845], [8.961, 4.293, 8.602], [5.95, 5.534, 15.458], [6.274, 8.715, 11.746], [0.892, 1.448, 8.876], [3.611, 1.467, 5.926], [2.461, 5.691, 5.413], [3.578, 8.397, 12.966], [8.666, 0.412, 7.524], [9.066, 1.926, 11.428], [1.766, 6.825, 7.66], [0.763, 10.358, 9.058], [6.324, 6.992, 7.599], [7.949, 4.463, 9.872], [3.808, 3.247, 11.193], [6.371, 1.542, 8.394], [6.106, 6.777, 5.993], [8.801, 0.615, 12.377], [8.414, 3.063, 7.672], [5.112, 5.533, 5.59], [1.665, 9.662, 10.259], [1.471, 6.856, 6.051], [6.241, 8.204, 10.18], [9.903, 9.633, 9.724], [4.819, 0.511, 5.25], [0.888, 5.252, 12.255], [8.879, 8.308, 6.93], [5.339, 3.501, 10.614], [3.632, 4.993, 7.637], [3.628, 3.132, 5.604], [0.458, 7.261, 10.728], [0.177, 2.284, 11.182], [8.934, 9.624, 12.966], [5.153, 7.983, 12.709], [1.202, 9.896, 5.996], [1.726, 8.403, 5.517], [6.433, 4.733, 10.608], [1.096, 9.805, 7.601], [4.09, 7.516, 8.68], [7.354, 10.024, 5.517], [6.881, 5.46, 11.944], [2.503, 3.136, 10.132], [0.942, 2.776, 9.821], [10.402, 6.494, 5.784], [4.173, 9.377, 23.316], [9.43, 9.372, 23.328], [5.32, 0.624, 23.75], [3.133, 9.386, 19.616], [9.557, 4.207, 19.8], [0.394, 2.372, 21.932], [1.653, 5.946, 18.144], [5.645, 5.876, 21.931], [5.316, 4.127, 23.746], [9.718, 9.101, 17.454], [4.169, 5.874, 23.316], [8.176, 2.373, 21.746], [2.959, 2.242, 19.606], [1.511, 0.624, 22.214], [1.747, 4.124, 20.011], [0.497, 7.646, 18.237], [2.121, 0.994, 15.993], [8.365, 5.904, 19.612], [0.396, 9.374, 21.933], [8.171, 5.876, 21.745], [4.287, 3.996, 19.801], [7.635, 0.552, 16.495], [9.598, 5.953, 17.775], [1.506, 7.623, 22.21], [5.745, 4.03, 18.452], [5.834, 0.615, 18.492], [4.54, 0.092, 16.068], [2.88, 0.629, 23.689], [7.862, 5.712, 15.96], [0.073, 7.619, 23.744], [3.15, 5.773, 19.544], [5.315, 7.625, 23.747], [6.873, 5.789, 18.12], [6.935, 2.377, 18.273], [8.134, 0.625, 23.707], [5.961, 7.797, 18.291], [4.17, 2.374, 23.318], [7.053, 0.657, 20.141], [2.919, 5.871, 21.727], [9.559, 0.665, 19.711], [1.507, 4.122, 22.211], [2.925, 9.385, 21.729], [1.522, 2.432, 18.149], [5.651, 9.377, 21.937], [8.495, 2.353, 19.67], [7.77, 3.631, 16.017], [2.876, 4.126, 23.685], [9.428, 2.37, 23.328], [0.391, 5.871, 21.928], [1.756, 7.798, 19.951], [8.13, 7.625, 23.702], [6.761, 4.125, 22.227], [0.073, 4.121, 23.746], [9.491, 2.653, 17.83], [2.923, 2.372, 21.728], [4.26, 5.294, 17.676], [2.877, 7.626, 23.679], [1.901, 0.496, 20.049], [8.595, 9.491, 19.714], [7.015, 4.184, 20.086], [9.425, 5.87, 23.327], [4.375, 0.768, 19.872], [8.13, 4.124, 23.701], [8.18, 9.382, 21.746], [0.448, 4.272, 18.276], [0.077, 0.622, 23.749], [4.35, 7.374, 19.575], [6.765, 0.626, 22.231], [9.629, 7.674, 19.732], [5.65, 2.375, 21.938], [6.76, 7.626, 22.228], [2.962, 5.949, 15.125], [8.4, 9.363, 16.253], [4.652, 7.698, 16.549], [3.162, 8.699, 14.53], [8.919, 5.874, 14.423], [4.389, 5.98, 16.008], [3.749, 1.705, 16.076], [0.858, 2.101, 16.47], [9.969, 1.475, 15.594], [3.942, 1.75, 11.839], [3.528, 9.076, 16.199], [7.14, 9.468, 18.324], [4.685, 9.435, 18.297], [0.876, 3.832, 16.141], [3.768, 3.035, 15.052], [8.92, 9.463, 14.585], [8.957, 5.219, 12.38], [2.267, 8.882, 17.516], [7.065, 7.567, 20.062], [4.387, 2.218, 17.739], [2.213, 4.338, 14.007], [8.517, 2.127, 16.393], [7.485, 7.831, 16.456], [8.543, 3.166, 12.271]]}, "structure_after_r2SCAN": {"cell_angstrom": [10.5, 10.5, 29.0], "elements": "O O O Si O Si O Si O O O Si Si O Si O Si O O Si O O O Si Si O O O Si Si O Si O Si O Si O Si O Si O O Si O Si O O O O Si O O O O O O O O O O Si O Si O Si O O O O O Si O Hf Hf O Hf O O O O O O Hf O Hf Hf O Hf O Hf O O O O O Hf Hf Hf O O Hf O Hf O O O O Hf Hf O O O Hf O O O Hf O O Hf O O O Hf O O O O O O Hf O Hf O O O Hf O O Hf O O Hf O Ge O O O Ge Ge Ge O O Ge O O O O O Gd O O O Gd Ge O O", "tags": "11101001101000111110100100000011100101010110010010110101001111001000111022211212212212111122111211121212112121212212112221222121211121221212122111111111111111111111111", "positions_angstrom": [[2.547, 5.795, 9.936], [3.381, 9.821, 12.104], [4.382, 0.227, 9.739], [3.048, 6.274, 8.481], [5.637, 5.768, 9.668], [3.704, 4.766, 6.016], [3.866, 1.414, 7.527], [4.397, 0.323, 11.351], [10.4, 8.946, 12.276], [5.513, 8.206, 5.402], [3.534, 4.353, 12.164], [8.765, 9.824, 6.334], [5.03, 0.634, 8.343], [2.208, 0.648, 5.578], [0.336, 8.774, 10.734], [5.895, 10.315, 11.768], [5.636, 7.223, 9.03], [7.766, 8.579, 12.298], [8.496, 1.646, 9.892], [8.962, 6.721, 6.525], [2.545, 7.295, 12.119], [8.94, 5.704, 7.805], [10.147, 10.12, 5.49], [1.669, 6.284, 11.189], [7.987, 1.631, 8.321], [7.657, 6.452, 5.555], [0.04, 3.918, 8.962], [5.44, 9.821, 7.452], [5.764, 9.775, 5.845], [8.961, 4.293, 8.602], [6.136, 5.407, 15.04], [6.275, 8.727, 11.68], [0.857, 1.434, 8.879], [3.611, 1.467, 5.926], [2.461, 5.691, 5.413], [3.54, 8.369, 12.778], [8.666, 0.412, 7.524], [9.09, 1.872, 11.41], [1.766, 6.825, 7.66], [0.747, 10.346, 9.039], [6.324, 6.992, 7.599], [7.962, 4.466, 9.883], [3.843, 3.247, 11.079], [6.371, 1.542, 8.394], [6.106, 6.777, 5.993], [8.878, 0.52, 12.298], [8.414, 3.063, 7.672], [5.112, 5.533, 5.59], [1.665, 9.593, 10.195], [1.471, 6.856, 6.051], [6.264, 8.261, 10.112], [9.881, 9.608, 9.674], [4.819, 0.511, 5.25], [0.907, 5.172, 12.073], [8.879, 8.308, 6.93], [5.365, 3.454, 10.474], [3.632, 4.993, 7.637], [3.628, 3.132, 5.604], [0.419, 7.168, 10.542], [0.19, 2.304, 11.175], [8.996, 9.517, 12.843], [5.12, 7.961, 12.575], [1.202, 9.896, 5.996], [1.726, 8.403, 5.517], [6.409, 4.715, 10.588], [1.096, 9.805, 7.601], [4.09, 7.516, 8.68], [7.354, 10.024, 5.517], [6.859, 5.376, 11.955], [2.514, 3.095, 10.069], [0.945, 2.77, 9.794], [10.402, 6.494, 5.784], [4.436, 9.215, 22.828], [9.692, 9.21, 22.84], [5.582, 0.462, 23.262], [3.375, 9.248, 19.17], [9.757, 3.978, 19.243], [0.656, 2.21, 21.444], [1.882, 5.815, 17.712], [5.908, 5.714, 21.443], [5.578, 3.964, 23.257], [9.868, 8.953, 17.197], [4.432, 5.711, 22.828], [8.438, 2.21, 21.257], [3.223, 2.111, 19.142], [1.774, 0.462, 21.726], [1.992, 4.008, 19.57], [0.721, 7.49, 17.868], [2.204, 0.825, 15.687], [8.602, 5.724, 19.153], [0.659, 9.212, 21.445], [8.434, 5.713, 21.257], [4.535, 3.845, 19.358], [7.741, 0.478, 16.079], [9.821, 5.824, 17.375], [1.768, 7.46, 21.722], [5.988, 3.875, 18.014], [6.051, 0.482, 17.975], [4.669, -0.028, 15.732], [3.142, 0.466, 23.201], [8.033, 5.595, 15.598], [0.336, 7.456, 23.255], [3.403, 5.612, 19.083], [5.578, 7.462, 23.259], [7.093, 5.622, 17.711], [7.165, 2.227, 17.912], [8.396, 0.462, 23.219], [6.17, 7.614, 17.838], [4.433, 2.211, 22.83], [7.285, 0.42, 19.644], [3.181, 5.708, 21.239], [9.798, 0.462, 19.338], [1.77, 3.96, 21.723], [3.187, 9.223, 21.24], [1.794, 2.354, 17.736], [5.914, 9.215, 21.449], [8.753, 2.129, 19.207], [7.928, 3.536, 15.767], [3.139, 3.963, 23.196], [9.69, 2.207, 22.84], [0.653, 5.709, 21.44], [1.999, 7.629, 19.538], [8.393, 7.462, 23.214], [7.024, 3.962, 21.739], [0.335, 3.959, 23.258], [9.799, 2.225, 17.313], [3.186, 2.21, 21.239], [4.502, 5.161, 17.257], [3.139, 7.464, 23.191], [2.156, 0.358, 19.595], [8.825, 9.296, 19.232], [7.252, 4.053, 19.644], [9.688, 5.708, 22.839], [4.604, 0.624, 19.365], [8.392, 3.961, 23.213], [8.442, 9.22, 21.258], [0.716, 4.157, 17.824], [0.34, 0.459, 23.26], [4.584, 7.207, 19.136], [7.028, 0.463, 21.743], [9.878, 7.477, 19.362], [5.912, 2.212, 21.45], [7.023, 7.463, 21.74], [3.06, 5.831, 14.829], [8.466, 9.209, 16.058], [4.831, 7.568, 16.129], [3.061, 8.573, 14.332], [9.2, 5.785, 14.168], [4.567, 5.842, 15.569], [3.83, 1.575, 15.695], [0.89, 1.916, 16.134], [10.115, 1.461, 14.945], [3.967, 1.786, 11.812], [3.682, 8.946, 15.892], [7.391, 9.33, 17.753], [4.957, 9.258, 17.898], [0.96, 3.682, 15.802], [3.825, 2.918, 14.697], [9.094, 9.31, 14.444], [9.01, 5.138, 12.12], [2.466, 8.764, 17.23], [7.33, 7.465, 19.566], [4.629, 2.102, 17.299], [2.166, 4.231, 13.76], [8.679, 1.986, 15.842], [7.628, 7.609, 16.117], [8.529, 3.074, 12.285]]}, "run_times": ["melt and quench of 2 cells with the learned potential PET-MAD, 64 runs (167 atoms): 2,115 to 6,260 s each on 4 vCPUs (AMD EPYC, Intel Xeon).", "r²SCAN relaxation in VASP, 127 runs (167 atoms): 898 to 16,058 s each on 16 vCPUs (AMD EPYC, Intel Xeon).", "HSE06 single point in VASP, 4 runs (167 atoms): 1,691 to 2,529 s each on 16 vCPUs (AMD EPYC).", "r²SCAN relaxation in VASP, with no result as it passed its time limit: 24,004 s on 16 vCPUs (AMD EPYC)."]}